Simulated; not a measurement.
{"formula": "Yb3Al5O12", "space_group": "Ia-3d", "property": "relaxed structure and formation energy", "method": {"name": "r²SCAN", "program": "our DFT code", "known_error": "On oxides and halides in our tests, it missed measured formation enthalpies by 0.07 eV per atom and volumes by 1% on average. Its competing phases and elements may have used any of our builds. Put on one zero, their energies agreed within 0.13 meV per atom in nine of ten, but about one magnetic run in fifty ended in another state."}, "notes": ["A learned potential took the relaxation's first steps, and DFT finished it. No distortion of lower symmetry was looked for, except any that an order of spins or orbitals brings, so the crystal may be unstable against one.", "The values with spin–orbit coupling rest on a further run, with no atom moved and the spins started along c. All the others leave it out. In our tests on six compounds, our DFT code and VASP differed by 0.01 eV per atom on average in the coupling's effect on the formation energy.", "The hull is built from a list of measured and predicted phases of these elements, in the same method. Most of those were relaxed by a learned potential and then loosely by DFT, which in a few left the potential's cell as it was.", "A label such as Al1 counts that element's sites, in the structure's order.", "The formation energy is relative to fcc Yb, fcc Al and O₂ molecules.", "Our list of phases has no other structure of this formula, so none was compared.", "r²SCAN binds trivalent Yb too weakly, by about 0.6 eV for each Yb atom beyond its usual error, and divalent YbCl₂ by 0.4, in our tests against measurement. It also puts Yb's filled 4f levels too high, which narrows the gap of a compound of divalent Yb or closes it.", "Beside the open 4f shell of trivalent Ce, Eu or Yb, the gap in r²SCAN usually opens at the 4f levels, and was 4 to 8 times too narrow in our tests on five oxides.", "With spin–orbit coupling a gap in r²SCAN is usually too narrow, so it needn't be nearer the real one than the gap without.", "r²SCAN can choose the wrong magnetic order, or give one to a crystal that really has none."], "caution": "Some of these results are doubtful; see the notes after them.", "structure": {"cell": {"a": 11.916}, "sites": [["Yb", "24c", 0.125, 0, 0.25], ["Al", "16a", 0, 0, 0], ["Al", "24d", 0.375, 0, 0.25], ["O", "96h", 0.0301, 0.0519, 0.6493]], "relaxed_in": "r²SCAN", "before_relaxation": {"source": "a measured one from the Crystallography Open Database", "space_group": "Ia-3d", "cell": {"a": 11.928}, "sites": [["Yb", "24c", 0.125, 0, 0.25], ["Al", "16a", 0, 0, 0], ["Al", "24d", 0.375, 0, 0.25], ["O", "96h", 0.0296, 0.0512, 0.6494]]}}, "values": {"formation_energy_eV_per_atom": -3.418, "energy_above_hull_meV_per_atom": 0, "cohesive_energy_eV_per_atom": 6.32, "band_gap_eV": 1.12, "gap_is_direct": true, "least_direct_gap_eV": 1.12, "density_g_per_cm3": 6.64, "volume_Å3_per_atom": 10.57, "magnetic_order": "antiferromagnetic", "kind_of_order_is_decided_in_this_method": false, "net_moment_μB_per_formula_unit": 0.0, "formation_energy_with_spin_orbit_eV_per_atom": -3.435, "band_gap_with_spin_orbit_eV": 0.84, "dimensions_of_bonding": 3, "is_polar": false, "nearest_neighbours_Å": {"Al–O": 1.76, "Yb–O": 2.29}, "neighbours": {"Yb": "8 O (4 at 2.29 and 4 at 2.40 Å)", "Al1": "6 O at 1.92 Å [AlO₆ octahedron, angles 86 to 94°]", "Al2": "4 O at 1.76 Å [AlO₄ tetrahedron, angles 100 to 114°]", "O": "2 Al at 1.76 and 1.92 Å (130° apart) and 2 Yb at 2.29 and 2.40 Å"}, "shortest_distances_of_other_pairs_Å": {"Yb–Al": 2.98, "Al–Al": 3.33, "Yb–Yb": 3.65}, "lowest_mixture_of_other_formulas": [{"formula": "YbAlO3", "space_group": "Pnma", "share_of_atoms": 0.75, "formation_energy_eV_per_atom": -3.405, "structure_is_from": "the Materials Project"}, {"formula": "Al2O3", "space_group": "R-3c", "share_of_atoms": 0.25, "formation_energy_eV_per_atom": -3.308, "structure_is_from": "the Materials Project"}], "energy_above_that_mixture_meV_per_atom": -37}, "measured": ["Measured at an unlisted temperature: a = 11.928 Å (Dobrzycki et al., Inorganic Chemistry, 2004; COD 4312145). The relaxed volume is 0.3% smaller. In the measured cell, the relaxed fractional coordinates put every atom within 0.01 Å of its measured place.", "The measured thermal conductivity of the lattice is 7 W/(m K), at 300 K, from thermal diffusivity and heat capacity, on a single crystal (assessed by Tachibana et al., Journal of Physics: Condensed Matter, 2025).", "Measured: density 6.62 g/cm³ (garnet).", "Measured: volume 10.61 Å³/atom (293 K, diffraction).", "Measured: volume 10.64 Å³/atom (293 K, diffraction)."], "notes_on_the_results": {"notes": ["The lowest orders that were compared lie within 1 meV per magnetic atom of each other, so in this method the crystal would order only below about 10 K, if at all, unless other pairs of spins couple more strongly.", "Through its 8 O, Yb shares edges with 4 Yb and 6 Al, and corners with 4 Al. Through its 6 O, Al1 shares edges with 6 Yb, and corners with 6 Al (Al–O–Al 130°). Through its 4 O, Al2 shares edges with 2 Yb, and corners with 4 Yb and 4 Al (Al–O–Al 130°).", "The relaxed crystal is itself among the listed phases, one from the Materials Project, and the Materials Project or the COD lists a sample in its space group.", "The magnetic order is undecided, since the lowest states are too close to rank with confidence.", "The gap depends on the order: in r²SCAN and on the same k-points, another state, with a net moment of 3.0 μB per formula unit, has a gap that is 0.09 eV narrower.", "The band gap is direct, at Γ. The conduction bands are as low at P, to within 0.01 eV.", "Its band edges weren't searched for again with spin–orbit coupling, so its gap with that may be too wide."]}, "run_times": {"relaxation_and_ground_state": ["Our DFT code, r²SCAN single point, 2 runs (80 atoms, spin-polarised): 57 s (3×3×3 k-mesh) and 17 min (4×4×4 k-mesh) on 16 vCPUs (Intel Xeon).", "Our DFT code, r²SCAN single point (80 atoms, 4×4×4 k-mesh, spin-polarised): 6.6 min on 4 vCPUs (Intel Xeon 6975P-C).", "Our DFT code, r²SCAN single point, 2 runs (80 atoms, 4×4×4 k-mesh, spin-polarised): 15 to 33 s each on one H100 GPU.", "Our DFT code, r²SCAN relaxation (80 atoms, 3×3×3 k-mesh, spin-polarised, 6 steps): 22 s on one H100 GPU.", "Our DFT code, r²SCAN single point, 24 runs: from 7 s (80 atoms, 3×3×3 k-mesh, light settings) to 2.7 min (80 atoms, 3×3×3 k-mesh, spin-polarised, light settings) on 16 vCPUs, summing to 17 min.", "Our DFT code, r²SCAN single point with band energies, 3 runs (80 atoms, spin-polarised): from 30 s (2×2×2 k-mesh, bands at 10 k-points) to 97 s (4×4×4 k-mesh, bands at 8 k-points) on 16 vCPUs, summing to 3.7 min.", "Our DFT code, r²SCAN+SOC single point with band energies (80 atoms, 2×2×2 k-mesh, bands at 10 k-points): 2.6 min on 16 vCPUs (AMD EPYC).", "Together these used 11 vCPU-hours and 69 s of an H100."]}}